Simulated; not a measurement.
{"formula": "NbCr2", "space_group": "Fd-3m", "property": "relaxed structure and ground state", "method": {"name": "r²SCAN+D4", "program": "dft", "in_general": "The crystal is relaxed with density functional theory in a plane-wave PAW code, using r²SCAN+D4, with spin. That is r²SCAN, a meta-GGA functional, with the D4 correction for dispersion forces. DFT starts from a learned potential's guess (PET-MAD or PET-OMat) where that lies near the starting structure, and from the starting structure too where the guess goes far. A few collinear magnetic orders are tried wherever a moment survives, and the relaxation keeps the starting symmetry unless such an order lowers it. All this is at 0 K, for perfectly ordered crystals, without zero-point energy, spin–orbit coupling or a Hubbard U. D4 adds an attraction between pairs of atoms, whose strength goes by their elements, their numbers of neighbours and their estimated charges, and a term for triples. For many elements the pairs' strength can change abruptly with the number of neighbours, which put steps of up to 40 meV per atom in the energies of their measured crystals as we scaled the cells. Such steps turned up with Be, Na, Mg, K, Ca, Cr, Mn, Fe, Co, Ni, Rb, Sr, Tc, Ru, Pd, In, Sn, Cs, Ba, Eu, Re, Os, Tl and Pb, though seldom with some of them. Smaller ones, of up to about 7 meV per atom, also turned up with some of the other elements, most often Mo and W.", "caveats": ["r²SCAN puts the magnetic metals Cr, Fe and Co too low in energy beside many of their compounds, so one that has been made can seem unstable, most of all where that element is among its competing phases. In our tests, the formation energies of CoSb, Co₂P, Zr₂Co, HfCo₂, FeGe, FeSi and Cr₃Si lay about 0.1 to 0.2 eV per atom above measured ones, but those of Pt's alloys with Cr or Fe (CrPt₃, FePt, FePt₃ and Fe₃Pt) lay about as far below."]}, "notes": ["r²SCAN puts the magnetic metals Cr, Fe and Co too low in energy beside many of their compounds, so one that has been made can seem unstable, most of all where that element is among its competing phases. In our tests, the formation energies of CoSb, Co₂P, Zr₂Co, HfCo₂, FeGe, FeSi and Cr₃Si lay about 0.1 to 0.2 eV per atom above measured ones, but those of Pt's alloys with Cr or Fe (CrPt₃, FePt, FePt₃ and Fe₃Pt) lay about as far below.", "The dispersion term of r²SCAN+D4 can change abruptly with an atom's number of neighbours. As we scaled measured crystals' cells, this put steps of up to 41 meV per atom in the energies of some with Cr. We didn't check this crystal or its elements' references for such a step. One could make its cell and energy wrong."], "structure": {"origin_choice": 2, "cell": {"a": 6.901}, "sites": [["Nb", "8a", 0.125, 0.125, 0.125], ["Cr", "16d", 0.5, 0.5, 0.5]], "relaxed_in": "r²SCAN+D4", "starting_structure": "a measured one from the Crystallography Open Database", "before_relaxation": {"space_group": "Fd-3m", "origin_choice": 2, "cell": {"a": 6.974}, "sites": [["Nb", "8a", 0.125, 0.125, 0.125], ["Cr", "16d", 0.5, 0.5, 0.5]]}}, "values": {"volume_Å3_per_atom": 13.69, "density_g_per_cm3": 7.96, "formation_energy_eV_per_atom": 0.149, "band_gap_eV": 0.0, "magnetic_order": "none"}, "measured": ["Measured at an unlisted temperature: a = 6.974 Å (Izvestiya Akademii Nauk SSSR, Neorganicheskie Materialy 1, 2205, 1965; COD 1524739). The relaxed volume is 3.1% smaller."], "notes_on_the_results": {"notes": ["Relaxed NbCr₂: space group Fd-3m, 6 atoms in the primitive cell, 13.69 Å³ per atom, 7.96 g/cm³", "Neighbours: Nb has 12 Cr at 2.86 Å and 4 Nb at 2.99 Å. Cr has 6 Cr at 2.44 Å and 6 Nb at 2.86 Å [icosahedron].", "Formation energy: 0.149 eV per atom, from bcc Nb (space group Im-3m) and antiferromagnetic bcc Cr (space group Im-3m).", "Magnetism: no moments. No lower state came from starting with parallel or opposed spins.", "Band gap (r²SCAN+D4): none, so it is a metal. The density of states at the Fermi level, averaged over about 0.1 eV, is 0.99 per eV per atom."]}, "run_times": {"this_calculation": ["r²SCAN+D4 single point, 19 runs: from 2 s (6 atoms, 7×7×7 k-mesh, light settings) to 1.8 min (12 atoms, 256 k-points, spin-polarised, light settings) on 4 vCPUs, summing to 10 min.", "r²SCAN+D4 relaxation (6 atoms, 8×8×8 k-mesh, 4 steps): 16 s on 4 vCPUs (Intel Xeon).", "r²SCAN+D4 relaxation, 4 runs (12 atoms, spin-polarised): from 74 s to 1.9 min (both of those: 192 k-points, 10 steps) on 16 vCPUs, summing to 6.2 min.", "r²SCAN+D4 single point with band energies (6 atoms, 8×8×8 k-mesh, bands at 108 k-points): 14 s on 4 vCPUs (Intel Xeon).", "Together these used 2.3 vCPU-hours."]}}